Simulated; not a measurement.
{"material": "amorphous SiO₂/largely crystalline HfO₂ with an oxide layer of 75% Sr and 25% Li", "family": "dipole layers between amorphous silica and largely crystalline hafnia", "design": {"dopant": "Sr", "codopant": "Li", "share": 25}, "added_cations_1e14_per_cm2": {"Li": 1.81, "Sr": 5.44}, "method": "Learned potentials made this structure. NEP89 quenched the two films, and PET-MAD relaxed them, and then, with every mass set to 25 u, melted the middle of the stack at 5000 K, held it at 3200 K for 4.5 ps, cooled it to 1400 K in 9 ps and then to 100 K, and relaxed it. r²SCAN at 500 eV (PAW, Γ point, dipole correction) then relaxed it for up to 12 steps, towards 0.12 eV/Å. Atoms tagged 0 stayed where the potentials put them, and those tagged 2 moved as one body. The undoped stacks' and crystalline oxides' values were calculated beforehand in the DFT code, with the same PAW files. A threshold shift is the vacuum step of a blank, which is the same stack with a layer of HfO₂, less this stack's.", "check_against_measurements": "This method missed its check: for six elements, differences between mean shifts were 0.32 V off, where 0.25 was allowed and predicting no change gives 0.44. That supports a large change's direction, and not its size. The other quantities are unchecked. No measured shift was compared for Li. Measured with Sr alone, in other stacks: the most negative of five caps of unknown dose (Kirsch et al., Applied Physics Letters, 2008), whose shifts were 0.25 to 0.6 V in size (Sivasubramani et al., VLSI Symposium 2007).", "limits": "There is no silicon channel, gate metal or fixed charge, and the layer was put at the interface by hand. The potentials have no explicit long-range electrostatics. PET-MAD's energies favour large dipoles more than r²SCAN's do, so it probably exaggerates differences between layers. The slab's free faces can set its gap. The melt's height is fixed by an assumed volume for each oxide, which the added thickness mostly repeats.", "note": "This is one small glass. Its step scatters from glass to glass by 0.6 to 1.2 V, depending on the layer, so only the mean of many is a prediction. A state's shares are as the DFT code divides it among the atoms, and another division would give other shares.", "zero_of_the_shifts": "The blank only adds HfO₂ to HfO₂, which should shift nothing, yet its vacuum step lies 0.26 ± 0.05 V from that of the stack with no layer, for an unknown cause. So the zero of these shifts is unsure by about that much, and those from the blank were mostly more negative than the measured ones.", "threshold_shift_of_all_cells_V": {"mean": -1.219, "standard_error": 0.075, "cells": 128, "mean_from_the_stack_with_no_layer": -0.954}, "r2SCAN": {"vacuum_step_hafnia_less_silica_eV": 0.163, "slab_gap_eV": 3.79, "highest_filled_state_shares": {"Si": 0.01, "O": 0.92, "Hf": 0.01, "Sr": 0.06, "Li": 0.0}, "lowest_empty_state_shares": {"Si": 0.27, "O": 0.68, "Hf": 0.01, "Sr": 0.04, "Li": 0.0}, "threshold_shift_V": -1.41, "largest_force_left_eV_per_angstrom": 0.095, "dopants": {"Li": {"effective_coordination_number": 3.49, "oxygen_bond_angstrom": 1.924, "share_of_its_oxygens_on_Si": 0.0, "share_of_its_oxygens_on_Hf": 1.0}, "Sr": {"effective_coordination_number": 4.86, "oxygen_bond_angstrom": 2.498, "share_of_its_oxygens_on_Si": 0.3, "share_of_its_oxygens_on_Hf": 0.78}}, "Si_O_Si_bridges": 45, "oxygens_on_one_Si": 6, "O_O_bonds": 0}, "structure_from_the_learned_potentials": {"cell_angstrom": [10.5, 10.5, 29.0], "elements": "Si O O O O O O Si O Si O O Si O Si Si O O O O O O O Si O Si Si Si O Si O O Si O Si O O O Si Si O O O O O O Si Si O O O O O O Si Si O O O O O Si Si O O O O Si O Si O Si Hf O O Hf O O Hf Hf Hf O O Hf O O Hf O O O O O O Hf Hf O O Hf O O O O O O O O Hf O O Hf O O Hf Hf O O Hf O O O O O O Hf O Hf O O O Hf O O O Hf Hf Hf Hf O O O O O Hf Hf Sr O Sr O O O Sr Li Sr Sr Sr O Li O O", "tags": "111010101010111010011001010101100011111010010110000111001101001101000001211112221112221121212212111211121112221221221211222121111212212121212222111111111111111", "positions_angstrom": [[7.929, 3.157, 11.692], [2.189, 10.461, 11.437], [10.244, 5.138, 14.271], [4.388, 4.452, 6.276], [2.584, 7.716, 11.722], [7.135, 4.186, 6.209], [2.283, 2.586, 11.926], [8.097, 5.47, 6.584], [6.446, 2.648, 12.213], [2.338, 1.19, 6.02], [6.273, 1.198, 10.032], [5.652, 2.505, 7.653], [5.644, 7.309, 9.866], [7.049, 6.49, 10.082], [9.732, 5.076, 12.773], [0.326, 8.301, 8.645], [8.207, 8.494, 12.026], [5.387, 7.601, 8.254], [7.51, 8.94, 7.187], [6.679, 10.486, 12.449], [3.594, 5.619, 12.797], [2.685, 3.723, 7.988], [7.8, 0.941, 7.778], [1.44, 3.726, 11.06], [9.202, 10.196, 5.632], [6.032, 1.2, 11.63], [0.176, 9.542, 5.963], [4.101, 5.66, 14.33], [9.549, 5.746, 5.884], [3.085, 1.319, 11.287], [9.789, 6.422, 11.864], [5.148, 8.707, 5.992], [6.307, 1.23, 8.425], [0.181, 9.492, 7.577], [1.724, 8.926, 11.133], [8.279, 4.344, 12.776], [9.605, 8.075, 9.717], [4.371, 6.419, 10.323], [7.36, 5.106, 9.295], [5.132, 10.328, 6.248], [8.887, 1.917, 11.687], [1.743, 5.409, 6.048], [5.978, 4.854, 8.49], [2.174, 5.128, 10.739], [0.517, 6.892, 7.855], [3.377, 1.691, 9.74], [3.194, 6.234, 11.388], [0.481, 6.482, 6.281], [0.49, 7.967, 5.495], [2.345, 2.781, 5.563], [3.814, 0.568, 5.703], [5.779, 8.499, 10.996], [1.62, 8.696, 9.546], [0.198, 3.992, 12.016], [2.765, 4.144, 6.418], [6.256, 7.944, 6.923], [7.772, 3.903, 10.255], [6.191, 8.304, 13.798], [8.501, 5.274, 8.16], [4.45, 1.056, 12.075], [6.557, 0.323, 5.585], [7.849, 10.387, 6.516], [6.655, 8.846, 12.374], [0.245, 8.924, 11.852], [1.267, 0.123, 5.391], [1.068, 2.866, 9.72], [5.297, 0.058, 7.874], [2.272, 2.344, 8.734], [1.971, 1.234, 7.604], [5.749, 4.013, 7.099], [7.004, 6.656, 6.304], [9.511, 7.922, 11.339], [9.994, 2.289, 23.174], [2.365, 2.862, 17.334], [7.467, 4.18, 19.93], [3.636, 5.8, 19.633], [6.437, 0.506, 19.862], [3.596, 4.038, 23.601], [2.154, 7.537, 22.079], [4.745, 5.786, 23.167], [9.814, 6.627, 15.721], [8.636, 10.295, 18.639], [0.004, 8.304, 18.998], [9.993, 5.788, 23.182], [5.994, 5.787, 21.582], [6.036, 0.536, 23.548], [1.574, 2.271, 19.055], [2.23, 4.114, 19.94], [8.845, 7.54, 23.609], [4.043, 7.141, 15.115], [8.848, 0.545, 23.609], [2.278, 0.579, 20.014], [8.846, 4.037, 23.604], [4.743, 9.284, 23.172], [8.703, 8.368, 18.107], [0.744, 9.282, 21.597], [8.587, 6.27, 17.852], [6.766, 5.828, 18.882], [4.032, 9.531, 18.916], [0.788, 4.04, 23.547], [7.532, 7.681, 19.861], [7.953, 6.311, 15.066], [10.26, 2.95, 18.693], [3.272, 9.285, 21.785], [6.556, 8.367, 17.378], [1.902, 1.032, 14.459], [2.316, 6.794, 16.277], [8.524, 2.29, 21.785], [0.788, 0.538, 23.547], [7.41, 7.539, 22.075], [6.046, 5.512, 16.988], [3.596, 7.536, 23.6], [9.995, 9.288, 23.184], [4.168, 3.739, 17.219], [8.523, 9.291, 21.798], [3.268, 5.787, 21.784], [9.259, 1.484, 17.724], [0.751, 2.288, 21.592], [0.656, 5.687, 16.86], [4.579, 2.093, 18.444], [0.742, 5.791, 21.595], [3.275, 2.286, 21.79], [6.037, 4.043, 23.547], [6.293, 2.48, 19.342], [3.597, 0.535, 23.603], [5.856, 9.045, 19.272], [5.141, 7.074, 19.392], [2.272, 8.59, 17.153], [2.346, 7.406, 19.953], [7.411, 0.54, 22.081], [3.064, 4.826, 15.26], [8.522, 5.79, 21.794], [6.036, 7.533, 23.543], [6.26, 7.081, 15.578], [7.408, 4.04, 22.075], [1.929, 9.225, 18.996], [4.743, 2.287, 23.18], [9.644, 1.627, 15.811], [5.997, 2.293, 21.597], [5.098, 4.4, 19.107], [0.787, 7.539, 23.557], [5.997, 9.283, 21.59], [2.158, 4.036, 22.074], [2.16, 0.536, 22.076], [0.079, 0.919, 12.834], [0.96, 7.538, 14.976], [10.473, 5.497, 19.252], [0.757, 0.506, 18.072], [5.66, 5.392, 14.379], [7.482, 2.451, 17.744], [4.155, 0.8, 14.912], [9.78, 9.549, 20.267], [7.197, 3.801, 15.382], [0.72, 9.939, 15.832], [1.079, 3.29, 15.398], [5.028, 2.795, 15.737], [4.12, 0.727, 19.592], [3.198, 5.643, 17.742], [9.288, 8.511, 16.237]]}, "structure_after_r2SCAN": {"cell_angstrom": [10.5, 10.5, 29.0], "elements": "Si O O O O O O Si O Si O O Si O Si Si O O O O O O O Si O Si Si Si O Si O O Si O Si O O O Si Si O O O O O O Si Si O O O O O O Si Si O O O O O Si Si O O O O Si O Si O Si Hf O O Hf O O Hf Hf Hf O O Hf O O Hf O O O O O O Hf Hf O O Hf O O O O O O O O Hf O O Hf O O Hf Hf O O Hf O O O O O O Hf O Hf O O O Hf O O O Hf Hf Hf Hf O O O O O Hf Hf Sr O Sr O O O Sr Li Sr Sr Sr O Li O O", "tags": "111010101010111010011001010101100011111010010110000111001101001101000001211112221112221121212212111211121112221221221211222121111212212121212222111111111111111", "positions_angstrom": [[7.954, 3.185, 11.664], [2.226, 10.466, 11.436], [10.3, 5.011, 14.244], [4.388, 4.452, 6.276], [2.585, 7.714, 11.706], [7.135, 4.186, 6.209], [2.256, 2.651, 11.903], [8.097, 5.47, 6.584], [6.458, 2.716, 12.168], [2.338, 1.19, 6.02], [6.268, 1.231, 10.016], [5.652, 2.505, 7.653], [5.646, 7.322, 9.863], [7.041, 6.487, 10.084], [9.752, 5.098, 12.752], [0.326, 8.301, 8.645], [8.217, 8.572, 11.943], [5.387, 7.601, 8.254], [7.51, 8.94, 7.187], [6.687, 10.558, 12.399], [3.698, 5.591, 12.694], [2.685, 3.723, 7.988], [7.8, 0.941, 7.778], [1.418, 3.753, 11.0], [9.202, 10.196, 5.632], [6.024, 1.275, 11.609], [0.176, 9.542, 5.963], [4.341, 5.652, 14.175], [9.549, 5.746, 5.884], [3.058, 1.357, 11.328], [9.815, 6.49, 11.924], [5.148, 8.707, 5.992], [6.307, 1.23, 8.425], [0.181, 9.492, 7.577], [1.74, 8.948, 11.134], [8.288, 4.397, 12.714], [9.614, 8.066, 9.711], [4.356, 6.451, 10.264], [7.359, 5.108, 9.295], [5.132, 10.328, 6.248], [8.892, 1.933, 11.693], [1.743, 5.409, 6.048], [5.978, 4.854, 8.49], [2.162, 5.154, 10.69], [0.517, 6.892, 7.855], [3.355, 1.705, 9.761], [3.194, 6.242, 11.342], [0.481, 6.482, 6.281], [0.49, 7.967, 5.495], [2.345, 2.781, 5.563], [3.814, 0.568, 5.703], [5.786, 8.541, 10.951], [1.616, 8.71, 9.542], [0.145, 4.044, 11.892], [2.765, 4.144, 6.418], [6.256, 7.944, 6.923], [7.802, 3.888, 10.208], [6.256, 8.416, 13.739], [8.501, 5.274, 8.16], [4.458, 1.14, 12.069], [6.557, 0.323, 5.585], [7.849, 10.387, 6.516], [6.68, 8.925, 12.302], [0.261, 8.965, 11.846], [1.267, 0.123, 5.391], [1.044, 2.874, 9.674], [5.297, 0.058, 7.874], [2.272, 2.344, 8.734], [1.971, 1.234, 7.604], [5.749, 4.013, 7.099], [7.004, 6.656, 6.304], [9.54, 7.964, 11.34], [10.355, 2.386, 22.935], [2.719, 2.872, 17.119], [7.854, 4.278, 19.676], [3.938, 5.89, 19.416], [6.749, 0.594, 19.605], [3.957, 4.134, 23.361], [2.515, 7.633, 21.84], [5.106, 5.883, 22.927], [10.011, 6.618, 15.623], [8.954, 10.362, 18.433], [0.324, 8.379, 18.797], [10.353, 5.885, 22.943], [6.355, 5.884, 21.342], [6.397, 0.633, 23.309], [1.895, 2.338, 18.828], [2.537, 4.174, 19.698], [9.205, 7.636, 23.37], [4.252, 7.123, 14.956], [9.209, 0.642, 23.369], [2.629, 0.667, 19.764], [9.206, 4.134, 23.365], [5.104, 9.38, 22.933], [9.035, 8.436, 17.931], [1.105, 9.378, 21.358], [8.876, 6.327, 17.589], [7.052, 5.906, 18.691], [4.363, 9.625, 18.626], [1.148, 4.136, 23.308], [7.858, 7.737, 19.628], [8.168, 6.469, 14.825], [10.579, 2.962, 18.384], [3.633, 9.382, 21.546], [6.855, 8.428, 17.16], [2.147, 1.059, 14.273], [2.536, 6.764, 16.108], [8.884, 2.386, 21.546], [1.149, 0.635, 23.308], [7.77, 7.635, 21.836], [6.307, 5.539, 16.798], [3.957, 7.633, 23.36], [10.356, 9.384, 22.945], [4.5, 3.822, 17.018], [8.883, 9.387, 21.558], [3.629, 5.884, 21.544], [9.592, 1.476, 17.438], [1.112, 2.384, 21.352], [0.911, 5.668, 16.733], [4.95, 2.19, 18.214], [1.103, 5.888, 21.356], [3.636, 2.382, 21.551], [6.398, 4.14, 23.308], [6.653, 2.556, 19.108], [3.958, 0.631, 23.364], [6.165, 9.129, 19.041], [5.448, 7.163, 19.184], [2.555, 8.574, 16.948], [2.703, 7.517, 19.727], [7.771, 0.636, 21.841], [3.348, 4.789, 15.127], [8.882, 5.886, 21.555], [6.397, 7.63, 23.304], [6.468, 7.146, 15.423], [7.768, 4.136, 21.836], [2.257, 9.302, 18.767], [5.104, 2.383, 22.94], [9.916, 1.553, 15.486], [6.358, 2.39, 21.357], [5.425, 4.486, 18.953], [1.147, 7.636, 23.318], [6.358, 9.379, 21.351], [2.519, 4.133, 21.835], [2.52, 0.632, 21.837], [-0.03, 0.946, 13.021], [1.173, 7.441, 14.789], [10.654, 5.428, 19.102], [1.086, 0.53, 17.809], [5.905, 5.441, 14.157], [7.84, 2.481, 17.501], [4.396, 0.882, 14.841], [10.141, 9.67, 20.044], [7.475, 3.88, 15.208], [1.07, 9.866, 15.6], [1.377, 3.28, 15.229], [5.351, 2.873, 15.542], [4.47, 0.816, 19.323], [3.512, 5.687, 17.541], [9.6, 8.56, 16.058]]}, "run_times": ["melt and quench of 2 cells with the learned potential PET-MAD, 64 runs (159 atoms): 2,457 to 6,247 s each on 4 vCPUs (AMD EPYC, Intel Xeon).", "r²SCAN relaxation, 128 runs (159 atoms): 148 to 805 s each on 16 vCPUs (AMD EPYC, Intel Xeon).", "HSE06 single point, 4 runs (159 atoms): 485 to 818 s each on 16 vCPUs (AMD EPYC, Intel Xeon)."]}